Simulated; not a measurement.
{"formula": "Sr2As", "space_group": "I4/mmm", "property": "surface energy and work function", "of": {"face": "(1 0 1)", "terminations": ["Sr, with Sr at 0.83 Å and As at 1.69 Å beneath it as cut", "Sr, with As at 0.86 Å beneath it as cut"]}, "method": {"name": "r²SCAN+rVV10 on a slab", "program": "dft", "known_error": "In our r²SCAN tests, work functions were 0.2 eV too low on average and up to 0.7 (37 faces of 16 crystals), and five elements' mean surface energies within 21% of measurement; compounds' are untested."}, "notes": ["Those differ slightly, which adds to the error of any difference between the runs, and can by itself fail a check.", "The surface stress is rough: in our test on one face of a metal, it went from 0.8 to 1.9 N/m with the mesh and the thickness.", "The cut breaks 14.3 Sr–As (3.29 to 3.49 Å) bonds per nm², for the two new faces together.", "The slab's two sides differ, so its energy and stress are their means, and any pair of numbers is in the order of the terminations.", "The slab is bare and stoichiometric. A learned potential (PET-OMat) chose its cut and starting positions, from which r²SCAN+rVV10 relaxed it, with its middle held. A reconstruction may have been missed, and no other thickness was tried."], "caution": "Some of these results are doubtful; see the notes after them.", "values": {"mean_surface_energy_J_per_m2": 0.51, "work_function_eV": [2.74, 2.62], "mean_tensile_surface_stress_averaged_over_directions_N_per_m": 1.0, "outer_atoms_move_out_from_slab_middle_A": [{"Sr": 0.95}, {"Sr": -0.49}]}, "structure": {"cell": {"a": 4.798, "c": 16.828}, "sites": [["Sr", "4c", 0, 0.5, 0], ["Sr", "4e", 0, 0, 0.181], ["As", "4e", 0, 0, 0.3663]], "relaxed_in": "r²SCAN+rVV10", "starting_structure": "a calculated one from the Materials Project", "slab": {"atoms": 18, "thickness_A": 13.8, "surface_cell": {"a": 4.8, "b": 9.07, "gamma": 105.3}}}, "ground_state": {"method": "r²SCAN+rVV10", "program": "dft", "energy_above_hull_meV_per_atom": 87, "magnetic_order": "none"}, "notes_on_the_results": {"notes": ["Relaxing moves Sr atoms by up to 2.4 Å, so the values are of a face that has rearranged, and may no longer end as it was cut.", "Another cut of this face gives 0.52 J/m²."]}, "run_times": {"this_property": ["The learned potential PET-OMat, first guess at the structure, which DFT may not use (6 atoms): 7 s on 4 vCPUs (Intel Xeon).", "The learned potential PET-OMat, screening and relaxations of candidate slabs, 3 runs (at most 112 atoms): from 29 s (1 face) to 5.7 min (12 faces) on 16 vCPUs (AMD EPYC), summing to 7.0 min.", "r²SCAN+rVV10 relaxation in a fixed cell (30 atoms, 36 k-points, cell with vacuum, 7 steps): 1.9 min on 16 vCPUs (AMD EPYC).", "r²SCAN+rVV10 single point (30 atoms, 64 k-points, cell with vacuum): 5 s on one H100 GPU.", "r²SCAN+rVV10 single point, 4 runs: from 27 s (6 atoms, 1,152 k-points) to 1.8 min (12 atoms, 720 k-points) on 4 vCPUs, summing to 3.8 min.", "r²SCAN+rVV10 relaxation in a fixed cell (18 atoms, 32 k-points, cell with vacuum, 13 steps): 14 min on 16 vCPUs (AMD EPYC).", "r²SCAN+rVV10 single point, 2 runs (cell with vacuum): 19 s (12 atoms, 144 k-points) and 2.1 min (18 atoms, 72 k-points) on 16 vCPUs (AMD EPYC).", "r²SCAN+rVV10 relaxation in a fixed cell, 3 runs (cell with vacuum): from 11 s (12 atoms, 64 k-points, 4 steps) to 93 s (24 atoms, 32 k-points, 7 steps) on 16 vCPUs (AMD EPYC), summing to 3.2 min.", "r²SCAN+rVV10 single point, 3 runs: from 41 s (12 atoms, 576 k-points) to 67 s (36 atoms, 48 k-points, cell with vacuum) on 16 vCPUs (AMD EPYC), summing to 2.8 min.", "Together these used 8.5 vCPU-hours and 5 s of an H100.", "These runs were for 5 cuts of its faces together."]}}